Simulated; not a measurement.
{"material": "amorphous Er₀.₇Si₀.₃O₁.₆₅ on monolayer WS₂", "family": "amorphous insulators on monolayer channels", "design": {"channel": "WS2", "host": "Er", "guest": "Si", "share": 0.3, "nitrogen": 0}, "what": "one cell of amorphous Er₀.₇Si₀.₃O₁.₆₅", "formula": "Er28O66Si12", "method": "Quenched from the melt with the learned potential PET-MAD, which also gave the vibrations, and relaxed with its cell in r²SCAN (our DFT code). The gap with vibrations is from one snapshot, so its difference from the gap at rest is noisy. A gap is at Γ. It passes over one filled level for every 20 anions, and up to as many empty ones that are spread over fewer than ten atoms. The optical permittivity is from r²SCAN in VASP.", "check_against_measurements": {"summary": "This method failed its check, against 20 barriers for holes by photoemission on MoS₂ and WS₂ of one or more layers. A change of insulator was 1.31 eV off (root mean square), where 0.5 was allowed and predicting no change gives 1.28. The values were 1.0 eV off, and the worst, one each of TiO₂ and ZnO, 2.5 eV. Three changes of channel on silica were 0.95 eV off, against 0.57. Six conduction edges by internal photoemission were from 0.4 eV too low to 1.4 eV too high. These figures are from before hydrogen was tethered to the anions in the melt. The channel's gap, which the barrier for electrons subtracts, is unchecked, as are the density, the permittivity and the bonds.", "properties": {}}, "known_limit": "Where our DFT code holds a lanthanide's 4f shell in the core, it uses pslibrary's PAW files with an added f projector. That projector was set by agreement with VASP, so a repeat in VASP isn't wholly independent.", "caveats": ["The learned potential treated Er as Y. DFT has Er with its 4f shell in the core, so the edges leave out any 4f levels.", "By our own rule, a cell is partly crystallised if its cations' strongest Bragg peak is over half a perfect crystal's. Glassy ones have 0.15 to 0.4 of it, and some lie between.", "The hybrid's gaps of these glasses can miss those of real films by about 2 eV either way. Silica's is 9.9 eV against a measured 8.9 (Afanas'ev and Stesmans, 2000)."], "quench_ps": 13.8, "partly_crystallised": false, "density_g_cm3": 6.913, "optical_permittivity_zz": 3.297, "gap_ev": {"r2scan": 4.572, "hse06": 5.635, "dielectric_dependent_pbe0": 6.88, "dielectric_dependent_pbe0_with_vibrations": 6.518}, "cations": {"Er": {"anions_around": 6.357, "median_bond_angstrom": 2.264}, "Si": {"anions_around": 4.0, "median_bond_angstrom": 1.636}}, "largest_force_left_ev_angstrom": 0.036, "structure_from_learned_potential": {"lattice_angstrom": [[11.554, 0.0, 0.0], [0.0, 11.554, 0.0], [0.0, 0.0, 11.554]], "sites_fractional": [["O", 0.3203, 0.4654, 0.1025], ["O", 0.0833, 0.2887, 0.728], ["O", 0.6897, 0.7964, 0.0623], ["O", 0.1794, 0.4692, 0.387], ["O", 0.4326, 0.2888, 0.0101], ["O", 0.0858, 0.5666, 0.9181], ["Er", 0.241, 0.6303, 0.837], ["Er", 0.3636, 0.7063, 0.5426], ["Er", 0.7418, 0.515, 0.8822], ["Er", 0.3387, 0.92, 0.8028], ["Er", 0.4399, 0.9687, 0.4742], ["Er", 0.3317, 0.906, 0.1513], ["Er", 0.0689, 0.7114, 0.0567], ["O", 0.5623, 0.377, 0.2372], ["O", 0.1448, 0.8503, 0.2095], ["O", 0.5125, 0.259, 0.6692], ["Er", 0.4529, 0.4439, 0.7103], ["O", 0.3064, 0.1102, 0.8585], ["O", 0.841, 0.9439, 0.1067], ["Er", 0.7109, 0.1214, 0.4633], ["O", 0.617, 0.1188, 0.1085], ["O", 0.7123, 0.5318, 0.2704], ["Si", 0.6347, 0.4747, 0.1629], ["Er", 0.4796, 0.1967, 0.2249], ["O", 0.6302, 0.6779, 0.8604], ["O", 0.1835, 0.7586, 0.4349], ["O", 0.7611, 0.3006, 0.5383], ["O", 0.4207, 0.7385, 0.8287], ["O", 0.7135, 0.4179, 0.0597], ["Si", 0.2785, 0.5932, 0.1505], ["Si", 0.6161, 0.9633, 0.7071], ["Er", 0.7592, 0.2288, 0.0313], ["O", 0.168, 0.8084, 0.8656], ["Er", 0.6557, 0.9418, 0.2197], ["O", 0.6563, 0.1861, 0.8873], ["O", 0.6041, 0.0175, 0.578], ["O", 0.6079, 0.8181, 0.6942], ["O", 0.5377, 0.2622, 0.4413], ["Er", 0.804, 0.8042, 0.798], ["O", 0.3585, 0.3641, 0.5549], ["O", 0.1418, 0.5951, 0.1737], ["O", 0.0489, 0.9447, 0.3943], ["Si", 0.5398, 0.7111, 0.7568], ["Er", 0.8379, 0.6642, 0.3463], ["O", 0.2706, 0.9654, 0.3537], ["Si", 0.864, 0.5884, 0.601], ["O", 0.9712, 0.524, 0.3632], ["Er", 0.0973, 0.597, 0.5113], ["O", 0.039, 0.2973, 0.398], ["O", 0.4617, 0.7962, 0.4222], ["Er", 0.7025, 0.2696, 0.7329], ["O", 0.5583, 0.5813, 0.1144], ["O", 0.3025, 0.6942, 0.051], ["Si", 0.8274, 0.8061, 0.0777], ["O", 0.4999, 0.62, 0.6609], ["O", 0.5461, 0.0521, 0.3352], ["O", 0.5098, 0.006, 0.7842], ["O", 0.8427, 0.3586, 0.8479], ["O", 0.1526, 0.9912, 0.7285], ["O", 0.7601, 0.5638, 0.5101], ["Er", 0.3644, 0.4366, 0.3574], ["O", 0.3543, 0.6102, 0.2668], ["O", 0.2094, 0.3236, 0.9593], ["O", 0.8746, 0.203, 0.1979], ["O", 0.9316, 0.6993, 0.5359], ["O", 0.233, 0.6024, 0.6494], ["Er", 0.5419, 0.681, 0.3038], ["Er", 0.0041, 0.9812, 0.5839], ["Er", 0.5106, 0.7421, 0.0142], ["Si", 0.1627, 0.8691, 0.3502], ["O", 0.4191, 0.9158, 0.9819], ["O", 0.626, 0.4343, 0.773], ["Er", 0.1938, 0.1405, 0.0118], ["Si", 0.0845, 0.9204, 0.8339], ["O", 0.7007, 0.7826, 0.3195], ["Er", 0.4912, 0.109, 0.9505], ["O", 0.9705, 0.8838, 0.7595], ["Er", 0.2223, 0.1705, 0.6941], ["O", 0.8917, 0.7608, 0.96], ["O", 0.8728, 0.1066, 0.579], ["O", 0.9925, 0.2476, 0.0157], ["Er", 0.9434, 0.0153, 0.2412], ["Si", 0.4438, 0.2503, 0.5458], ["O", 0.3429, 0.0908, 0.1213], ["Er", 0.1912, 0.1546, 0.3765], ["O", 0.1082, 0.1341, 0.5467], ["O", 0.4932, 0.8276, 0.1862], ["O", 0.3229, 0.2605, 0.3115], ["O", 0.0916, 0.1488, 0.198], ["O", 0.3593, 0.871, 0.622], ["O", 0.0817, 0.995, 0.9515], ["O", 0.8232, 0.6232, 0.7313], ["Si", 0.9991, 0.2516, 0.1561], ["O", 0.7936, 0.0172, 0.3394], ["O", 0.3551, 0.1399, 0.5401], ["O", 0.0437, 0.3789, 0.1947], ["Er", 0.0356, 0.3829, 0.8814], ["Er", 0.9638, 0.2807, 0.5718], ["Er", 0.6578, 0.4266, 0.428], ["O", 0.9623, 0.4855, 0.6083], ["O", 0.5043, 0.5347, 0.437], ["O", 0.3569, 0.4702, 0.8726], ["Si", 0.3345, 0.3847, 0.9867], ["O", 0.7406, 0.9764, 0.7645], ["O", 0.9049, 0.7352, 0.1741], ["Si", 0.0583, 0.4211, 0.3296]]}, "structure_after_r2scan": {"lattice_angstrom": [[11.617, -0.073, -0.57], [-0.073, 11.177, 0.255], [-0.57, 0.255, 11.276]], "sites_fractional": [["O", 0.3219, 0.485, 0.0326], ["O", 0.0609, 0.2699, 0.7074], ["O", 0.7031, 0.8413, 0.0504], ["O", 0.1348, 0.4173, 0.4199], ["O", 0.3875, 0.2635, 0.012], ["O", 0.0826, 0.569, 0.933], ["Er", 0.2398, 0.6207, 0.8616], ["Er", 0.3623, 0.6898, 0.5559], ["Er", 0.6891, 0.4722, 0.8911], ["Er", 0.3383, 0.9223, 0.7879], ["Er", 0.4435, 0.9452, 0.4614], ["Er", 0.3159, 0.8906, 0.1347], ["Er", 0.041, 0.6481, 0.104], ["O", 0.5774, 0.3516, 0.1992], ["O", 0.1417, 0.7994, 0.1986], ["O", 0.5031, 0.2246, 0.7006], ["Er", 0.4393, 0.4375, 0.6983], ["O", 0.3077, 0.1233, 0.8262], ["O", 0.8529, 0.9411, 0.1886], ["Er", 0.6845, 0.1313, 0.4505], ["O", 0.5743, 0.1057, 0.0922], ["O", 0.6839, 0.5275, 0.3183], ["Si", 0.64, 0.4834, 0.1809], ["Er", 0.4542, 0.1949, 0.2069], ["O", 0.6434, 0.6656, 0.8864], ["O", 0.1828, 0.7276, 0.4366], ["O", 0.7652, 0.2743, 0.5646], ["O", 0.4355, 0.7451, 0.838], ["O", 0.7347, 0.4484, 0.0899], ["Si", 0.3092, 0.5771, 0.1398], ["Si", 0.6198, 0.9713, 0.7113], ["Er", 0.7114, 0.2458, 0.1069], ["O", 0.1808, 0.8018, 0.8315], ["Er", 0.6504, 0.9577, 0.2139], ["O", 0.6468, 0.2585, 0.9196], ["O", 0.6001, 0.0105, 0.5723], ["O", 0.6329, 0.8236, 0.7221], ["O", 0.5375, 0.2607, 0.4745], ["Er", 0.8162, 0.8302, 0.8349], ["O", 0.3349, 0.3196, 0.5699], ["O", 0.1886, 0.5571, 0.1948], ["O", 0.052, 0.9211, 0.3721], ["Si", 0.5531, 0.7128, 0.7763], ["Er", 0.8253, 0.6703, 0.369], ["O", 0.2708, 0.9307, 0.3419], ["Si", 0.8795, 0.6234, 0.6344], ["O", 0.968, 0.5456, 0.3594], ["Er", 0.0944, 0.5813, 0.5278], ["O", 0.9348, 0.303, 0.3659], ["O", 0.4445, 0.767, 0.4176], ["Er", 0.7186, 0.2445, 0.7539], ["O", 0.5706, 0.6007, 0.1245], ["O", 0.3201, 0.7012, 0.0583], ["Si", 0.8385, 0.8241, 0.1087], ["O", 0.5095, 0.6228, 0.6781], ["O", 0.5346, 0.0539, 0.3313], ["O", 0.5177, 0.9952, 0.7905], ["O", 0.841, 0.3708, 0.841], ["O", 0.1519, 0.9888, 0.698], ["O", 0.7739, 0.5797, 0.5404], ["Er", 0.3185, 0.4319, 0.3814], ["O", 0.4009, 0.5517, 0.2542], ["O", 0.2861, 0.4024, 0.8273], ["O", 0.8919, 0.2119, 0.1104], ["O", 0.9474, 0.7236, 0.5462], ["O", 0.2423, 0.5856, 0.6619], ["Er", 0.543, 0.683, 0.3075], ["Er", 0.0109, 0.9415, 0.5558], ["Er", 0.525, 0.7634, 0.0184], ["Si", 0.1578, 0.8378, 0.3365], ["O", 0.4001, 0.9364, 0.9778], ["O", 0.6321, 0.4186, 0.7044], ["Er", 0.2148, 0.149, 0.9842], ["Si", 0.0962, 0.9188, 0.8149], ["O", 0.6947, 0.8, 0.3376], ["Er", 0.4926, 0.1329, 0.912], ["O", 0.9663, 0.8961, 0.7519], ["Er", 0.2123, 0.1845, 0.6607], ["O", 0.9205, 0.8081, 0.0006], ["O", 0.8755, 0.0634, 0.4904], ["O", 0.0796, 0.286, 0.9987], ["Er", 0.9248, 0.0876, 0.2881], ["Si", 0.4412, 0.2204, 0.564], ["O", 0.2971, 0.0833, 0.1523], ["Er", 0.2184, 0.1206, 0.3506], ["O", 0.1003, 0.13, 0.4981], ["O", 0.4937, 0.8354, 0.1871], ["O", 0.3267, 0.2672, 0.3106], ["O", 0.0839, 0.1782, 0.2184], ["O", 0.3765, 0.8607, 0.6186], ["O", 0.1169, 0.9947, 0.9321], ["O", 0.8406, 0.6666, 0.7562], ["Si", 0.0178, 0.2737, 0.1214], ["O", 0.7449, 0.1292, 0.2769], ["O", 0.3574, 0.1064, 0.5271], ["O", 0.0167, 0.4065, 0.1829], ["Er", 0.0168, 0.4061, 0.8328], ["Er", 0.9482, 0.2397, 0.5462], ["Er", 0.644, 0.4374, 0.5144], ["O", 0.9771, 0.5169, 0.6578], ["O", 0.4623, 0.504, 0.4974], ["O", 0.495, 0.4482, 0.8971], ["Si", 0.3775, 0.3953, 0.9462], ["O", 0.7404, 0.0259, 0.7708], ["O", 0.8757, 0.7016, 0.1869], ["Si", 0.0136, 0.4162, 0.3286]]}, "run_times": ["r²SCAN and HSE06 on the channel in our DFT code, 2 runs (3 to 12 atoms): 22 to 28 s each on 16 vCPUs (AMD EPYC, Intel Xeon).", "melt, quench and vibrations of the glass with PET-MAD, 6 runs (106 atoms): 1,964 to 2,140 s each on 4 vCPUs (AMD EPYC).", "r²SCAN relaxation of the glass in our DFT code, 6 runs (106 atoms): 131 to 493 s each on 16 vCPUs (AMD EPYC, Intel Xeon).", "levels of the glass in our DFT code, once with HSE06 and twice with dielectric-dependent PBE0, 6 runs (106 atoms): 230 to 406 s each on 16 vCPUs (AMD EPYC, Intel Xeon).", "melt and quench of the film with PET-MAD, 16 runs (126 atoms): 1,386 to 2,159 s each on 4 vCPUs (AMD EPYC).", "relaxation of the sheet on the film with PET-MAD and D3, 16 runs (162 atoms): 389 to 537 s each on 4 vCPUs (AMD EPYC).", "r²SCAN+rVV10 relaxation of the stack in our DFT code, 16 runs (162 atoms): 60 to 355 s each on 16 vCPUs (AMD EPYC, Intel Xeon)."]}